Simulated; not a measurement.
{"formula": "Gd2CdSe4", "space_group": "Fd-3m", "property": "magnetic ground state among collinear orders", "method": {"name": "r²SCAN+rVV10", "program": "dft", "known_error": "On compounds whose moments are Gd's in our tests, it told rightly whether a magnet has a net moment or is an antiferromagnet in 74 of 88, and gave a net moment to 14 of the 68 antiferromagnets. Its competing phases and elements may have used any of our builds. Put on one zero, their energies agreed within 0.13 meV per atom in nine of ten, but about one magnetic run in fifty ended in another state."}, "notes": ["The moments are spins alone, and a site's is that within a sphere whose radius is about 0.4 of its atom's shortest bond."], "caution": "Some of these results are doubtful; see the notes after them.", "values": {"magnetic_order": "antiferromagnetic", "kind_of_order_is_decided_in_this_method": true, "net_moment_μB_per_formula_unit": 0.0, "site_moments_μB": {"Gd": [6.98, -6.98]}, "list_of_orders": [{"order": "spins opposed in 2/3 of the Gd–Gd pairs at 4.16 Å and 1/3 at 7.20 Å", "energy_meV_per_magnetic_atom": -2.3}, {"order": "the ground state's order (spins opposed in 2/3 of the Gd–Gd pairs at 4.16 Å and 2/3 at 7.20 Å)", "energy_meV_per_magnetic_atom": -2.2}, {"order": "spins opposed in half of the Gd–Gd pairs at 4.16 Å and half at 7.20 Å", "energy_meV_per_magnetic_atom": -1.6}, {"order": "spins opposed in 1/3 of the Gd–Gd pairs at 4.16 Å and 2/3 at 7.20 Å", "energy_meV_per_magnetic_atom": -1.3}, {"order": "parallel spins", "energy_meV_per_magnetic_atom": 0}]}, "structure": {"origin_choice": 2, "cell": {"a": 11.763}, "sites": [["Gd", "16c", 0, 0, 0], ["Cd", "8b", 0.375, 0.375, 0.375], ["Se", "32e", 0.2444, 0.2444, 0.2444]], "relaxed_in": "r²SCAN+rVV10", "starting_structure": "a calculated one, made by putting other elements into a structure from the Materials Project or the Crystallography Open Database and relaxing it with the learned potential PET-OMat"}, "ground_state": {"method": "r²SCAN+rVV10", "program": "dft", "energy_above_hull_meV_per_atom": 36}, "notes_on_the_results": {"notes": ["By their coarse meshes of k-points, the list's energies can be several meV off.", "Spins are opposed in 2/3 of the Gd–Gd pairs at 4.16 Å. The spins form alternating (100) layers, 2.9 Å apart.", "This is the lowest state found from five collinear starts. The list's distances and energies, per Gd, are from rougher runs with fewer k-points, on the structure relaxed from parallel spins. With the full k-points, and relaxed only where that promised a gain, this state lies 2.1 meV per Gd below parallel spins. Relaxing this order promised next to no gain, so its structure is the one to which the parallel start relaxed. The order that is lowest in the list has no final run to set against this one, so the pattern of the opposed spins is in doubt.", "At its size, the gap in r²SCAN+rVV10 is typically 20 to 40% too narrow, by our tests, and can be under half the real one."]}}